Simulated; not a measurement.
{"formula": "Y7Pd3", "space_group": "P6_3mc", "property": "magnetic moments under pressure", "method": {"name": "r²SCAN, from cells of slightly less and more volume with the shape and atoms relaxed, at 0 K", "program": "dft", "known_error": "In our tests of r²SCAN on three strongly magnetic metals, the net moment's fall with pressure was within 12% of the measured one in two of them, but three times too small in YFe₂, and in 29 crystals whose d ln m/d ln V was 1 or more, another meta-GGA found no magnetic order in half, and typically differed by a factor of two in the rest."}, "notes": ["The remaining notes are on the crystal's structure and ground state.", "r²SCAN can give a metal moments that are too large, or that the real one lacks, and can choose the wrong order."], "values": {"log_moment_slope_with_log_volume": 0.37, "hydrostatic_bulk_modulus_GPa": 57.6}, "structure": {"cell": {"a": 9.951, "c": 6.33}, "sites": [["Y", "2b", "1/3", "2/3", 0], ["Y", "6c", 0.1255, 0.8745, 0.1816], ["Y", "6c", 0.46, 0.54, 0.5015], ["Pd", "6c", 0.1901, 0.8099, 0.7597]], "relaxed_in": "r²SCAN", "starting_structure": "a calculated one from the Open Quantum Materials Database"}, "ground_state": {"method": "r²SCAN", "program": "dft", "energy_above_hull_meV_per_atom": 6, "magnetic_order": "ferromagnetic"}, "notes_on_the_results": {"notes": ["With 2% less and more volume (steps of 0.02 in ln V), and the shape and atoms relaxed, in the same magnetic order, the pressure changes by +1.19 and −1.11 GPa, which is a bulk modulus of 57.6 GPa. Each 1% of volume changes a by 0.29% and c by 0.42%.", "The integral of the spin density's size, which is 0.29 μB per atom, changes by −0.96% when squeezed and by +0.53% when stretched, so d ln m/d ln V is 0.37. The net moment changes by −0.020 and +0.007 μB per formula unit."]}, "run_times": {"this_property": ["r²SCAN relaxation in a fixed cell, 5 runs (20 atoms, 200 k-points, spin-polarised): from 1.7 min (1 step) to 4.8 min (4 steps) on 16 vCPUs (Intel Xeon), summing to 16 min."]}}